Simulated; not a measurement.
{"formula": "Mg2HfPd3", "space_group": "Cmmm", "property": "optical response and colour of a metal", "method": {"name": "r²SCAN", "program": "dft", "known_error": "In our tests on 21 metals, its reflectance near 633 nm missed the measured one by 4 percentage points in the median, but by 19 to 28 in copper, TiN and AuAl₂, and in an earlier test by 38 in VN."}, "notes": ["The spectrum is that of independent particles, without local fields or spin–orbit coupling. The free electrons' damping isn't calculated, but taken as 0.1 eV. The transitions between bands are smeared by 0.1 eV, and their lifetimes, which would smooth peaks and dips, are left out.", "A reflectance is a flat surface's at normal incidence, and the colour is that of its mirror reflection in daylight. They and ε are means over polarisations. The film is free-standing and has that mean ε, and the sunlight is AM1.5G. The sphere is far smaller than the wavelength, and a value for a range is a mean over photon energy.", "The lowest plasmon is taken as the first energy at which ε₁ rises through zero with an ε₂ under 2, or under 5 if that zero is sharp. The strongest peak of energy loss can lie far higher. Over 8 eV ε₁ often grazes zero, so the plasmon can be many eV wide, and another zero could have counted. Its energy hasn't been tested against measurement."], "caution": "The crystal's structure or ground state is in some doubt; see the notes after the results.", "structure": {"cell": {"a": 4.617, "b": 13.839, "c": 3.151}, "sites": [["Mg", "4i", 0, 0.3303, 0], ["Hf", "2a", 0, 0, 0], ["Pd", "2c", 0.5, 0, 0.5], ["Pd", "4j", 0, 0.1617, 0.5]], "relaxed_in": "r²SCAN", "starting_structure": "a calculated one, made by putting other elements into a structure from the Materials Project or the Crystallography Open Database and relaxing it with the learned potential PET-OMat"}, "values": {"unscreened_plasma_energy_of_free_electrons_eV": 5.36, "least_unscreened_plasma_energy_over_polarisations_eV": 3.7, "polarisation_of_plasmon_and_onset": "along a", "lowest_plasmon_eV": 11.9, "interband_onset_eV": null, "reflectance_percent": {"450 nm": 51, "550 nm": 62, "633 nm": 66, "650 nm": 66}, "permittivity_at_633_nm": {"ε1": -8.0, "ε2": 17}, "interband_ε2": {"0.5 eV": 54, "0.75 eV": 32, "1 eV": 34, "1.25 eV": 25, "1.5 eV": 20, "2 eV": 16, "3 eV": 7.0, "5 eV": 6.5}, "plasmonic_quality_−ε1/ε2_at_633_nm": 0.46, "colour_CIELAB": {"L*": 83, "a*": -1, "b*": 10, "C*": 11}, "sunlight_absorbed_by_an_opaque_piece_percent": 35, "daylight_through_a_10_nm_film_percent": 30, "width_of_hyperbolic_range_eV": 0.0, "absorption_of_a_small_sphere_in_water_um2_per_um3": {"400 to 700 nm": 26, "700 to 1350 nm": 4.6}, "mean_interband_ε2_from_800_to_2500_nm": 31}, "ground_state": {"method": "r²SCAN", "program": "dft", "energy_above_hull_meV_per_atom": 17, "magnetic_order": "none"}, "notes_on_the_results": {"notes": ["The free electrons' plasma energy is 5.36 eV (6.5 along a, 5.5 along b and 3.7 along c). The plasmon is given for light polarised along a, where the crystal conducts best. That polarisation's ε₁ first rises through zero at 3.21 eV, but with an ε₂ of 5.4 that is too damped to count as a plasmon. The lowest zero that is sharp, or has little loss, is the plasmon at 11.90 eV.", "Up to 8 eV, the mean ε₂ of the transitions between bands has a local peak of 9.1 at 4.3 eV. For light polarised along a, the ε₂ of the transitions between bands is already over 1 at 0.3 eV, the lowest energy that is looked at, so no onset is given. A clear window, in which it stays under 1 just above the plasmon, is looked for only where the plasmon lies under 5 eV.", "At 633 nm, by axis, ε is −13 + 9.7i along a, −7.7 + 13i along b and −3.1 + 30i along c. Depending on the polarisation, it reflects 75% along a, 62% along b and 62% along c, a contrast of 13 points.", "The absorption of a small sphere of it in water has no strong, clear peak between 0.5 and 5 eV, but rises to 63 μm² per μm³ by 5 eV. The sphere's plasmon needs ε₁ near −3.5 and a small ε₂.", "From 4.74 eV to 5.38 eV, ε₁ is negative for one polarisation and positive for another, and that is the widest of several such stretches. But to count as hyperbolic it has to be larger in size than ε₂ in both, and no such range is 0.05 eV wide. Within that stretch it comes nearest at 5.00 eV, where ε is 0.41 + 6.2i along a, 1.2 + 6.6i along b and −1.8 + 6.8i along c.", "The remaining notes are on the crystal's structure and ground state.", "The crystal lies 17 meV per atom above another structure of this formula, one built by analogy with a form of Mg₂Pd₃Zn, in space group Cmmm too but with its atoms arranged differently."]}, "run_times": {"this_property": ["r²SCAN single point with independent-particle optics (6 atoms, 560 k-points, 140-point k-mesh for the optics, 102 bands, k·p interpolation between the k-points): 56 s on 4 vCPUs (AMD EPYC)."]}}